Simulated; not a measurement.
{"material": "amorphous La₀.₆Si₀.₄O₁.₇ on 4H-SiC", "family": "amorphous insulators on GaN and silicon carbide", "design": {"channel": "4H-SiC", "host": "La", "guest": "Si", "share": 0.4, "nitrogen": 0}, "what": "one cell of amorphous La₀.₆Si₀.₄O₁.₇", "formula": "La22O63Si15", "method": "Quenched from the melt with the learned potential PET-MAD, which also gave the vibrations, and relaxed with its cell in r²SCAN (our DFT code). The gap with vibrations is from one snapshot, so its difference from the gap at rest is noisy. A gap is at Γ. It passes over one filled level for every 20 anions, and up to as many empty ones that are spread over fewer than ten atoms. The optical permittivity is from r²SCAN in VASP.", "check_against_measurements": {"summary": "Barriers for holes were compared with 18 photoemission values from three groups, mostly of simple oxides on GaN. A change of insulator within one group's values was 0.63 eV off, against 1.03 eV for predicting no change, but among the metal oxides alone it was hardly better than predicting no change. Barriers for electrons failed the same check (1.6 eV off, no better than no change), and oxynitrides, the interface's own dipole and the other properties are unchecked.", "properties": {"barrier for holes": {"bar": "missed, with an error in a change of 0.63 eV, where 0.5 was allowed and predicting no change gives 1.03", "least_change_taken_as_resolved": "0.65 eV"}}, "failed": {"barrier for electrons": "an error in a change of 1.63 eV, against a bar of 0.50 and 1.60 for predicting no change"}}, "known_limit": "Against 12 measured cases on GaN and SiC, ten of this method's conduction edges were within about 0.8 eV, as often high as low. MgO's was about 3 eV too low, and that of an oxide of Al and Ti 1.5 eV too high. So a change in the barrier for electrons between insulators was no better than predicting none.", "caveats": ["By our own rule, a cell is partly crystallised if its cations' strongest Bragg peak is over half a perfect crystal's. Glassy ones have 0.15 to 0.4 of it, and some lie between.", "The hybrid's gaps of these glasses can miss those of real films by about 2 eV either way. Silica's is 9.9 eV against a measured 8.9 (Afanas'ev and Stesmans, 2000), and MgO's barriers on GaN are 2.3 eV for holes and 0.1 for electrons, against a measured 1.2 and 2.8 (Supardan and colleagues, 2019)."], "quench_ps": 14.1, "partly_crystallised": false, "density_g_cm3": 4.994, "optical_permittivity_zz": 3.456, "gap_ev": {"r2scan": 4.645, "hse06": 5.848, "dielectric_dependent_pbe0": 6.971, "dielectric_dependent_pbe0_with_vibrations": 6.707}, "cations": {"La": {"anions_around": 7.045, "median_bond_angstrom": 2.519}, "Si": {"anions_around": 4.0, "median_bond_angstrom": 1.628}}, "largest_force_left_ev_angstrom": 0.026, "structure_from_learned_potential": {"lattice_angstrom": [[11.408, 0.0, 0.0], [0.0, 11.408, 0.0], [0.0, 0.0, 11.408]], "sites_fractional": [["La", 0.9104, 0.4328, 0.3038], ["O", 0.9939, 0.1283, 0.8503], ["O", 0.7382, 0.6613, 0.5896], ["Si", 0.2319, 0.2537, 0.8614], ["La", 0.4273, 0.0166, 0.7695], ["Si", 0.6308, 0.2514, 0.1965], ["Si", 0.252, 0.4294, 0.2632], ["La", 0.101, 0.0239, 0.6597], ["O", 0.6729, 0.5863, 0.0524], ["O", 0.232, 0.3388, 0.3745], ["O", 0.7337, 0.5086, 0.7677], ["La", 0.0285, 0.3844, 0.6384], ["O", 0.7036, 0.317, 0.3052], ["O", 0.5968, 0.3588, 0.1129], ["O", 0.5787, 0.3716, 0.8739], ["Si", 0.8828, 0.2105, 0.813], ["La", 0.1593, 0.6097, 0.4817], ["O", 0.4994, 0.1567, 0.9598], ["La", 0.5613, 0.7352, 0.9465], ["Si", 0.8104, 0.6092, 0.7042], ["O", 0.4161, 0.7202, 0.7427], ["O", 0.9479, 0.5694, 0.6913], ["O", 0.2494, 0.1564, 0.7599], ["O", 0.8836, 0.2114, 0.6626], ["Si", 0.5691, 0.8676, 0.2265], ["La", 0.7359, 0.8761, 0.6799], ["O", 0.8177, 0.1261, 0.4356], ["O", 0.1039, 0.9303, 0.477], ["Si", 0.9956, 0.0107, 0.9398], ["La", 0.686, 0.0144, 0.0003], ["La", 0.3055, 0.5236, 0.7914], ["O", 0.0224, 0.2386, 0.3172], ["Si", 0.2255, 0.9259, 0.0213], ["O", 0.5616, 0.2855, 0.4877], ["La", 0.7544, 0.4094, 0.9751], ["La", 0.0241, 0.7032, 0.8568], ["O", 0.4716, 0.9377, 0.3032], ["La", 0.5286, 0.6356, 0.5441], ["O", 0.7563, 0.1769, 0.8595], ["O", 0.599, 0.9125, 0.8344], ["La", 0.3487, 0.1497, 0.1274], ["O", 0.8185, 0.7244, 0.7901], ["O", 0.9715, 0.7336, 0.4639], ["O", 0.1811, 0.8002, 0.9732], ["O", 0.1401, 0.1982, 0.5228], ["Si", 0.0381, 0.8355, 0.3916], ["La", 0.8936, 0.0865, 0.2426], ["O", 0.269, 0.9104, 0.1558], ["O", 0.1487, 0.7694, 0.325], ["O", 0.8886, 0.0215, 0.0294], ["O", 0.127, 0.4739, 0.207], ["O", 0.9417, 0.8976, 0.3083], ["Si", 0.7985, 0.6599, 0.0815], ["O", 0.6335, 0.86, 0.5097], ["O", 0.7613, 0.7893, 0.039], ["Si", 0.8238, 0.1063, 0.574], ["La", 0.2269, 0.6776, 0.1285], ["O", 0.1976, 0.227, 0.9951], ["O", 0.2703, 0.9046, 0.6891], ["O", 0.2281, 0.4524, 0.6144], ["O", 0.4799, 0.4687, 0.6417], ["O", 0.8976, 0.3584, 0.1178], ["O", 0.5411, 0.8845, 0.0876], ["O", 0.5829, 0.4995, 0.39], ["O", 0.5203, 0.1794, 0.2464], ["O", 0.691, 0.0909, 0.6215], ["La", 0.7755, 0.7672, 0.3727], ["O", 0.4905, 0.2155, 0.7366], ["La", 0.359, 0.2826, 0.567], ["La", 0.0644, 0.3995, 0.014], ["O", 0.5782, 0.7311, 0.2695], ["La", 0.5845, 0.0622, 0.4334], ["O", 0.9152, 0.3439, 0.8429], ["La", 0.2916, 0.9334, 0.3819], ["O", 0.358, 0.3275, 0.8784], ["O", 0.0019, 0.9113, 0.8395], ["O", 0.8279, 0.6314, 0.2202], ["Si", 0.1471, 0.2183, 0.3806], ["O", 0.1633, 0.5669, 0.9501], ["O", 0.3132, 0.5501, 0.3119], ["Si", 0.6494, 0.3783, 0.4235], ["O", 0.6937, 0.9346, 0.2608], ["O", 0.3377, 0.3677, 0.1701], ["O", 0.7263, 0.1639, 0.1404], ["O", 0.11, 0.0126, 0.0232], ["O", 0.1497, 0.3593, 0.8152], ["O", 0.4114, 0.6402, 0.0509], ["O", 0.1907, 0.6858, 0.6979], ["La", 0.6574, 0.3385, 0.6805], ["O", 0.3369, 0.7468, 0.5286], ["O", 0.4011, 0.0767, 0.5279], ["La", 0.5105, 0.5314, 0.1919], ["O", 0.224, 0.1213, 0.3089], ["O", 0.9014, 0.5947, 0.0033], ["O", 0.3268, 0.9908, 0.9477], ["Si", 0.3034, 0.769, 0.667], ["O", 0.7626, 0.4033, 0.5038], ["O", 0.0273, 0.4671, 0.4584], ["Si", 0.4884, 0.2664, 0.872], ["O", 0.8988, 0.992, 0.6119]]}, "structure_after_r2scan": {"lattice_angstrom": [[11.62, -0.024, -0.11], [-0.024, 11.496, 0.329], [-0.11, 0.329, 11.175]], "sites_fractional": [["La", 0.8846, 0.4099, 0.3441], ["O", 0.9708, 0.1021, 0.832], ["O", 0.7396, 0.6295, 0.5588], ["Si", 0.2055, 0.289, 0.8668], ["La", 0.4301, 0.9876, 0.7704], ["Si", 0.6013, 0.2386, 0.1774], ["Si", 0.2467, 0.445, 0.2614], ["La", 0.1174, 0.0522, 0.661], ["O", 0.6856, 0.542, 0.0646], ["O", 0.2779, 0.3389, 0.3656], ["O", 0.7513, 0.478, 0.7558], ["La", 0.0337, 0.4365, 0.6766], ["O", 0.6578, 0.3157, 0.2846], ["O", 0.501, 0.3217, 0.1209], ["O", 0.5736, 0.342, 0.8799], ["Si", 0.8954, 0.218, 0.7977], ["La", 0.149, 0.6092, 0.4412], ["O", 0.4774, 0.1298, 0.9595], ["La", 0.5981, 0.724, 0.9317], ["Si", 0.788, 0.6064, 0.6975], ["O", 0.4112, 0.7405, 0.7703], ["O", 0.9286, 0.6162, 0.7191], ["O", 0.177, 0.2466, 0.735], ["O", 0.9112, 0.2429, 0.6483], ["Si", 0.5623, 0.821, 0.2465], ["La", 0.7651, 0.9146, 0.7013], ["O", 0.8853, 0.1884, 0.4126], ["O", 0.1149, 0.9604, 0.4577], ["Si", 0.9513, 0.9983, 0.9398], ["La", 0.6498, 0.0095, 0.0489], ["La", 0.3175, 0.5518, 0.8796], ["O", 0.1235, 0.2004, 0.268], ["Si", 0.1978, 0.9681, 0.9761], ["O", 0.5346, 0.2525, 0.4837], ["La", 0.7652, 0.3757, 0.967], ["La", 0.0317, 0.7022, 0.8866], ["O", 0.4615, 0.8669, 0.3303], ["La", 0.5293, 0.6234, 0.5231], ["O", 0.7626, 0.2018, 0.8274], ["O", 0.6125, 0.9227, 0.8559], ["La", 0.3365, 0.178, 0.1218], ["O", 0.7274, 0.7118, 0.7689], ["O", 0.001, 0.7549, 0.449], ["O", 0.1856, 0.8295, 0.9573], ["O", 0.2052, 0.1755, 0.5117], ["Si", 0.0576, 0.8659, 0.3724], ["La", 0.9478, 0.1192, 0.2125], ["O", 0.2866, 0.9772, 0.0879], ["O", 0.1695, 0.807, 0.3057], ["O", 0.8521, 0.0307, 0.0288], ["O", 0.1101, 0.4741, 0.269], ["O", 0.9528, 0.9204, 0.2897], ["Si", 0.8045, 0.6199, 0.0972], ["O", 0.7092, 0.8803, 0.5155], ["O", 0.7684, 0.7502, 0.0506], ["Si", 0.8608, 0.1434, 0.5491], ["La", 0.284, 0.7511, 0.1289], ["O", 0.1656, 0.2299, 0.9924], ["O", 0.2602, 0.8929, 0.6654], ["O", 0.2126, 0.4733, 0.5903], ["O", 0.4886, 0.4666, 0.6384], ["O", 0.9126, 0.3211, 0.1532], ["O", 0.5217, 0.8312, 0.1055], ["O", 0.5231, 0.4664, 0.3883], ["O", 0.5464, 0.1152, 0.2213], ["O", 0.7265, 0.1232, 0.5812], ["La", 0.8034, 0.763, 0.3795], ["O", 0.468, 0.2018, 0.7349], ["La", 0.3442, 0.3311, 0.5865], ["La", 0.0701, 0.4145, 0.063], ["O", 0.5942, 0.6894, 0.3002], ["La", 0.5969, 0.0392, 0.4305], ["O", 0.9442, 0.3294, 0.863], ["La", 0.3132, 0.927, 0.4444], ["O", 0.3478, 0.3149, 0.8841], ["O", 0.937, 0.8861, 0.8606], ["O", 0.8355, 0.599, 0.2398], ["Si", 0.2231, 0.2012, 0.37], ["O", 0.174, 0.607, 0.013], ["O", 0.3145, 0.5666, 0.2861], ["Si", 0.6053, 0.3543, 0.4132], ["O", 0.6755, 0.906, 0.2584], ["O", 0.2793, 0.3962, 0.1348], ["O", 0.705, 0.2088, 0.0914], ["O", 0.0681, 0.0034, 0.0222], ["O", 0.159, 0.4248, 0.862], ["O", 0.4274, 0.6281, 0.0275], ["O", 0.1934, 0.6752, 0.7446], ["La", 0.6485, 0.3156, 0.675], ["O", 0.3261, 0.7174, 0.5467], ["O", 0.4659, 0.9907, 0.5724], ["La", 0.5103, 0.5152, 0.1836], ["O", 0.3246, 0.1162, 0.3294], ["O", 0.9066, 0.564, 0.0162], ["O", 0.2378, 0.0353, 0.8533], ["Si", 0.2953, 0.7547, 0.6826], ["O", 0.7213, 0.3884, 0.4843], ["O", 0.9889, 0.4909, 0.4851], ["Si", 0.4733, 0.2472, 0.8714], ["O", 0.9247, 0.025, 0.5993]]}, "run_times": ["r²SCAN and HSE06 on the channel's crystal in our DFT code (8 atoms): 8 s on 16 vCPUs (Intel Xeon).", "melt, quench and vibrations of the glass with PET-MAD, 6 runs (100 atoms): 1,531 to 2,599 s each on 4 vCPUs (AMD EPYC).", "r²SCAN relaxation of the glass in our DFT code, 6 runs (100 atoms): 172 to 604 s each on 16 vCPUs (AMD EPYC, Intel Xeon).", "levels of the glass in our DFT code, once with HSE06 and twice with dielectric-dependent PBE0, 6 runs (100 atoms): 292 to 605 s each on 16 vCPUs (AMD EPYC, Intel Xeon).", "melt and quench of the insulator on the channel with PET-MAD, 10 runs (269 atoms): 635 to 2,319 s each on 16 vCPUs (AMD EPYC, Intel Xeon).", "r²SCAN relaxation of the stack in our DFT code, 10 runs (365 atoms): 213 to 415 s each on 16 vCPUs (AMD EPYC, Intel Xeon)."]}